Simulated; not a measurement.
{"formula": "Sc6Pd7Al16", "space_group": "Fm-3m", "property": "phonon spectrum", "method": {"name": "harmonic phonons by finite displacements in r²SCAN", "program": "The DFT code for the forces and phonopy 4.13 for the interpolation, with our own scripts for the force constants and sums", "known_error": "In our tests on crystals that r²SCAN makes magnetic metals, the highest optical frequency at Γ, without any longitudinal shift, was typically 4% from the measured one and at worst 19% (12 crystals), but it gave a stable ferromagnet (hcp Co) a large imaginary mode in two programs."}, "notes": ["The force constants are from frozen waves at 3 distinct wavevectors, on a superlattice that is at least 17 Å across.", "The electrons are smeared by 0.15 eV, which weakens any anomaly that comes from the Fermi surface.", "The sums over the modes are given whether or not the crystal survives to each temperature, and leave out anharmonicity, thermal expansion, the electrons' part and the spins' part.", "The k-points can move a metal's low modes far: in our tests a denser mesh raised one by half in one metal, and made a large imaginary one real in another.", "The spectrum is that of this magnetic state, and weak moments that the real metal lacks could hide an instability.", "An instability that the Fermi surface causes between the calculated wavevectors could be missed, as could a weak one to a uniform strain.", "The Debye temperature is that of a Debye spectrum with the same mean frequency, and can lie far from the usual one, which rests on the sound waves.", "The dispersion's lines are in the reciprocal axes of the conventional cell, and run from Γ up to the wave that doubles the primitive cell. A point with * is interpolated, which is least sure for the lowest branches, and can make a real mode imaginary."], "caution": "The crystal's structure or ground state is in some doubt; see the notes after the results.", "values": {"has_imaginary_modes": false, "highest_frequency_cm-1": 378, "optical_frequencies_at_gamma_cm-1": [76, 76, 76, 90, 90, 90, 103, 103, 103, 108, 108, 124, 124, 124, 140, 140, 141, 141, 141, 146, 146, 146, 162, 162, 162, 175, 175, 175, 176, 181, 195, 195, 195, 200, 200, 200, 203, 203, 206, 206, 206, 218, 226, 226, 226, 230, 234, 234, 234, 241, 241, 241, 241, 241, 243, 243, 243, 247, 247, 247, 268, 268, 268, 276, 276, 276, 305, 330, 330, 330, 343, 343, 343, 354, 354, 357, 367, 367, 370, 370, 370, 371, 371, 371], "frequencies_at_zone_boundary_cm-1": {"X": [56, 77, 77, 86, 86, 96, 99, 101, 101, 108, 108, 111, 113, 119, 119, 125, 130, 131, 133, 136, 136, 136, 137, 137, 151, 151, 157, 157, 158, 158, 161, 175, 184, 195, 197, 197, 199, 200, 200, 203, 208, 208, 210, 217, 217, 221, 224, 224, 227, 232, 234, 234, 234, 239, 239, 240, 244, 244, 245, 247, 251, 259, 259, 268, 269, 269, 279, 279, 289, 313, 325, 326, 330, 330, 331, 334, 334, 359, 360, 366, 366, 371, 371, 374, 374, 374, 374], "L": [66, 66, 73, 73, 81, 88, 88, 100, 102, 105, 105, 109, 117, 120, 120, 127, 127, 133, 133, 137, 137, 142, 142, 149, 154, 158, 159, 159, 160, 160, 160, 166, 176, 195, 197, 198, 198, 201, 201, 211, 211, 211, 211, 216, 216, 216, 218, 218, 228, 228, 234, 238, 239, 239, 239, 244, 244, 252, 253, 253, 254, 256, 256, 257, 264, 264, 276, 276, 283, 320, 326, 330, 330, 331, 331, 336, 338, 362, 362, 363, 363, 367, 372, 372, 373, 373, 378]}, "dispersion_cm-1": {"(ζ, 0, 0)": {"ζ = 0": [0, 0, 0, 76, 76, 76, 90, 90, 90, 103, 103, 103, 108, 108, 124, 124, 124, 140, 140, 141, 141, 141, 146, 146, 146, 162, 162, 162, 175, 175, 175, 176, 181, 195, 195, 195, 201, 201, 201, 203, 203, 206, 206, 206, 218, 226, 226, 226, 230, 234, 234, 234, 241, 241, 241, 241, 241, 243, 243, 243, 247, 247, 247, 268, 268, 268, 275, 275, 275, 305, 329, 329, 329, 343, 343, 343, 354, 354, 357, 367, 367, 370, 370, 370, 371, 371, 371], "ζ = 1/2*": [51, 51, 69, 75, 81, 81, 93, 95, 95, 99, 105, 105, 113, 122, 122, 123, 123, 136, 137, 138, 139, 139, 142, 142, 149, 158, 158, 162, 164, 164, 167, 173, 181, 195, 197, 197, 199, 199, 202, 205, 205, 208, 212, 212, 215, 218, 228, 228, 230, 231, 234, 234, 236, 238, 238, 242, 242, 244, 245, 248, 254, 254, 256, 259, 268, 268, 276, 276, 281, 310, 327, 330, 330, 337, 339, 339, 341, 357, 359, 363, 370, 370, 370, 371, 373, 373, 374], "ζ = 1": [56, 77, 77, 86, 86, 96, 99, 101, 101, 108, 108, 111, 113, 119, 119, 125, 130, 131, 133, 136, 136, 136, 137, 137, 151, 151, 157, 157, 158, 158, 161, 175, 184, 195, 197, 197, 199, 200, 200, 203, 208, 208, 210, 217, 217, 221, 224, 224, 227, 232, 234, 234, 234, 239, 239, 240, 244, 244, 245, 247, 251, 259, 259, 268, 269, 269, 279, 279, 289, 313, 325, 326, 330, 330, 331, 334, 334, 359, 360, 366, 366, 371, 371, 374, 374, 374, 374]}, "(ζ, ζ, 0)": {"ζ = 0": [0, 0, 0, 76, 76, 76, 90, 90, 90, 103, 103, 103, 108, 108, 124, 124, 124, 140, 140, 141, 141, 141, 146, 146, 146, 162, 162, 162, 175, 175, 175, 176, 181, 195, 195, 195, 201, 201, 201, 203, 203, 206, 206, 206, 218, 226, 226, 226, 230, 234, 234, 234, 241, 241, 241, 241, 241, 243, 243, 243, 247, 247, 247, 268, 268, 268, 275, 275, 275, 305, 329, 329, 329, 343, 343, 343, 354, 354, 357, 367, 367, 370, 370, 370, 371, 371, 371], "ζ = 1/2*": [56, 69, 75, 81, 84, 86, 93, 94, 95, 99, 106, 113, 118, 120, 121, 127, 127, 131, 134, 137, 137, 140, 142, 143, 154, 155, 156, 158, 160, 162, 163, 172, 177, 196, 198, 198, 200, 200, 201, 204, 210, 212, 212, 213, 214, 219, 219, 227, 229, 231, 231, 237, 237, 239, 240, 242, 245, 246, 248, 250, 255, 256, 257, 260, 263, 271, 274, 277, 285, 315, 328, 330, 331, 332, 333, 335, 337, 358, 363, 363, 367, 367, 372, 372, 373, 373, 377], "ζ = 1": [56, 77, 77, 86, 86, 96, 99, 101, 101, 108, 108, 111, 113, 119, 119, 125, 130, 131, 133, 136, 136, 136, 137, 137, 151, 151, 157, 157, 158, 158, 161, 175, 184, 195, 197, 197, 199, 200, 200, 203, 208, 208, 210, 217, 217, 221, 224, 224, 227, 232, 234, 234, 234, 239, 239, 240, 244, 244, 245, 247, 251, 259, 259, 268, 269, 269, 279, 279, 289, 313, 325, 326, 330, 330, 331, 334, 334, 359, 360, 366, 366, 371, 371, 374, 374, 374, 374]}, "(ζ, ζ, ζ)": {"ζ = 0": [0, 0, 0, 76, 76, 76, 90, 90, 90, 103, 103, 103, 108, 108, 124, 124, 124, 140, 140, 141, 141, 141, 146, 146, 146, 162, 162, 162, 175, 175, 175, 176, 181, 195, 195, 195, 201, 201, 201, 203, 203, 206, 206, 206, 218, 226, 226, 226, 230, 234, 234, 234, 241, 241, 241, 241, 241, 243, 243, 243, 247, 247, 247, 268, 268, 268, 275, 275, 275, 305, 329, 329, 329, 343, 343, 343, 354, 354, 357, 367, 367, 370, 370, 370, 371, 371, 371], "ζ = 1/4*": [41, 41, 73, 78, 78, 78, 90, 90, 98, 99, 99, 102, 118, 118, 121, 125, 125, 137, 137, 139, 139, 140, 144, 144, 150, 160, 160, 160, 167, 167, 170, 171, 180, 195, 198, 198, 198, 199, 199, 206, 206, 210, 210, 211, 217, 220, 225, 225, 229, 229, 231, 237, 237, 240, 240, 243, 243, 248, 249, 249, 250, 252, 252, 263, 266, 266, 276, 276, 279, 310, 328, 328, 332, 338, 338, 341, 343, 357, 357, 366, 366, 369, 370, 370, 372, 372, 375], "ζ = 1/2": [66, 66, 73, 73, 81, 88, 88, 100, 102, 105, 105, 109, 117, 120, 120, 127, 127, 133, 133, 137, 137, 142, 142, 149, 154, 158, 159, 159, 160, 160, 160, 166, 176, 195, 197, 198, 198, 201, 201, 211, 211, 211, 211, 216, 216, 216, 218, 218, 228, 228, 234, 238, 239, 239, 239, 244, 244, 252, 253, 253, 254, 256, 256, 257, 264, 264, 276, 276, 283, 320, 326, 330, 330, 331, 331, 336, 338, 362, 362, 363, 363, 367, 372, 372, 373, 373, 378]}}, "density_of_states": {"bin_width_cm-1": 20, "percent_of_modes": [0, 0, 1, 3, 6, 6, 9, 8, 5, 5, 10, 10, 10, 6, 1, 1, 8, 2, 10]}, "mean_frequency_cm-1": 216, "mean_frequency_by_element_cm-1": {"Sc": 183, "Pd": 127, "Al": 267}, "debye_temperature_of_the_mean_frequency_K": 415, "widest_gap_cm-1": 16, "branch_groups": [{"branches": 33, "range_cm-1": [0, 184], "kinetic_energy_percent": {"Pd": 58, "Sc": 27, "Al": 15}}, {"branches": 36, "range_cm-1": [190, 289], "kinetic_energy_percent": {"Al": 72, "Sc": 24}}, {"branches": 18, "range_cm-1": [305, 378], "kinetic_energy_percent": {"Al": 94}}], "zero_point_energy_meV_per_atom": 40.2, "vibrational_free_energy_meV_per_atom": {"50 K": 40, "100 K": 38, "200 K": 24, "298 K": 0, "600 K": -115, "1000 K": -326}, "vibrational_entropy_J_per_K_mol_atoms": {"50 K": 1.8, "100 K": 7.5, "200 K": 19.0, "298 K": 27.6, "600 K": 44.1, "1000 K": 56.6}, "isochoric_heat_capacity_J_per_K_mol_atoms": {"50 K": 4.5, "100 K": 12.5, "200 K": 20.1, "298 K": 22.5, "600 K": 24.3, "1000 K": 24.7}, "isochoric_specific_heat_at_298_K_J_per_g_K": 0.452, "mean_on_site_force_constant_N_per_m": {"Sc": 96, "Pd": 121, "Al": 122}, "rms_displacement_along_one_axis_at_298_K_Å": {"Sc": 0.085, "Pd": 0.08, "Al": 0.079}, "rms_displacement_along_one_axis_at_0_K_Å": {"Sc": 0.048, "Pd": 0.038, "Al": 0.051}}, "structure": {"cell": {"a": 12.408}, "sites": [["Sc", "24e", 0.308, 0, 0], ["Pd", "4a", 0, 0, 0], ["Pd", "24d", 0, 0.25, 0.25], ["Al", "32f", 0.1202, 0.1202, 0.1202], ["Al", "32f", 0.3327, 0.3327, 0.3327]], "relaxed_in": "r²SCAN", "starting_structure": "a calculated one from the Materials Project"}, "ground_state": {"method": "r²SCAN", "program": "dft", "energy_above_hull_meV_per_atom": 6, "magnetic_order": "ferromagnetic", "kind_of_order_is_decided_in_this_method": false}, "notes_on_the_results": {"notes": ["The zone's boundary is listed only where a wave doubles the cell. The softest mode there has 52% of its kinetic energy on Pd, 34% on Sc and 14% on Al, and moves the atoms mostly across the wavevector. Sc moves furthest.", "The forces are those of its calculated ferromagnetic order at 0 K.", "The remaining notes are on the crystal's structure and ground state.", "The magnetic order is undecided, since the lowest states are too close to rank with confidence. DFT often gives a metal weak moments that the real one lacks, so this one's may not be real."]}, "run_times": {"this_property": ["r²SCAN single point, 28 runs (spin-polarised): from 28 s (29 atoms, 6×6×6 k-mesh) to 12 min (58 atoms, 108 k-points) on 16 vCPUs, summing to 3.4 h.", "phonopy, phonon spectrum and thermal properties from given force constants (29 atoms): 3 s on 4 vCPUs (AMD EPYC).", "phonopy, phonon density of states from given force constants (29 atoms): 2 s on 4 vCPUs (AMD EPYC).", "phonopy, phonon dispersion from given force constants (29 atoms): 2 s on 4 vCPUs (AMD EPYC).", "Together these used 54 vCPU-hours."]}}